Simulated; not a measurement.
{"material": "amorphous SiO₂/largely crystalline HfO₂ with an oxide layer of 75% Cs and 25% Ga", "family": "dipole layers between amorphous silica and largely crystalline hafnia", "design": {"dopant": "Ga", "codopant": "Cs", "share": 75}, "added_cations_1e14_per_cm2": {"Cs": 5.44, "Ga": 1.81}, "method": "Learned potentials made this structure. NEP89 quenched the two films, and PET-MAD relaxed them, and then, with every mass set to 25 u, melted the middle of the stack at 5000 K, held it at 3200 K for 4.5 ps, cooled it to 1400 K in 9 ps and then to 100 K, and relaxed it. r²SCAN at 500 eV (PAW, Γ point, dipole correction) then relaxed it for up to 12 steps, towards 0.12 eV/Å. Atoms tagged 0 stayed where the potentials put them, and those tagged 2 moved as one body. The undoped stacks' and crystalline oxides' values were calculated beforehand in the DFT code, with the same PAW files. A threshold shift is the vacuum step of a blank, which is the same stack with a layer of HfO₂, less this stack's.", "check_against_measurements": "This method missed its check: for six elements, differences between mean shifts were 0.32 V off, where 0.25 was allowed and predicting no change gives 0.44. That supports a large change's direction, and not its size. The other quantities are unchecked. No measured shift was compared for Cs. No measured shift was compared for Ga.", "limits": "There is no silicon channel, gate metal or fixed charge, and the layer was put at the interface by hand. The potentials have no explicit long-range electrostatics. PET-MAD's energies favour large dipoles more than r²SCAN's do, so it probably exaggerates differences between layers. The slab's free faces can set its gap. The melt's height is fixed by an assumed volume for each oxide, which the added thickness mostly repeats.", "note": "This is one small glass. Its step scatters from glass to glass by 0.6 to 1.2 V, depending on the layer, so only the mean of many is a prediction. A state's shares are as the DFT code divides it among the atoms, and another division would give other shares.", "zero_of_the_shifts": "The blank only adds HfO₂ to HfO₂, which should shift nothing, yet its vacuum step lies 0.26 ± 0.05 V from that of the stack with no layer, for an unknown cause. So the zero of these shifts is unsure by about that much, and those from the blank were mostly more negative than the measured ones.", "threshold_shift_of_all_cells_V": {"mean": -1.679, "standard_error": 0.126, "cells": 123, "mean_from_the_stack_with_no_layer": -1.419}, "r2SCAN": {"vacuum_step_hafnia_less_silica_eV": 3.309, "slab_gap_eV": 0.658, "highest_filled_state_shares": {"O": 0.9, "Si": 0.0, "Hf": 0.05, "Cs": 0.04, "Ga": 0.0}, "lowest_empty_state_shares": {"O": 0.71, "Si": 0.26, "Hf": 0.0, "Cs": 0.03, "Ga": 0.0}, "threshold_shift_V": -5.215, "largest_force_left_eV_per_angstrom": 0.077, "dopants": {"Cs": {"effective_coordination_number": 4.46, "oxygen_bond_angstrom": 2.93, "share_of_its_oxygens_on_Si": 0.33, "share_of_its_oxygens_on_Hf": 0.67}, "Ga": {"effective_coordination_number": 4.26, "oxygen_bond_angstrom": 1.887, "share_of_its_oxygens_on_Si": 0.11, "share_of_its_oxygens_on_Hf": 0.89}}, "Si_O_Si_bridges": 48, "oxygens_on_one_Si": 1, "O_O_bonds": 0}, "structure_from_the_learned_potentials": {"cell_angstrom": [10.5, 10.5, 30.0], "elements": "O O O O O Si O Si O O O O Si O Si O Si O Si O O O O Si O Si Si Si O Si O O O Si O Si Si O Si Si O O Si O O Si O Si O O O O O O O Si Si O O O O Si O O O O O O Si O O Si O Hf O O O O Hf Hf O O Hf O O Hf O O Hf O Hf O O O O O Hf O Hf O O O O O O O Hf O O O Hf Hf Hf O O Hf O Hf Hf O O O Hf Hf Hf O O O O O O Hf Hf Hf O O Hf O O O O O O Hf Cs O Cs O O O Ga Cs O Cs Cs Ga O Cs", "tags": "00010111010101100110000000010110111000000010110111001100010111111011110112222121121122112121222212112222122121122112121222111122211211121111121211111111111111", "positions_angstrom": [[1.98, 3.914, 7.908], [7.871, 2.614, 8.025], [5.545, 5.747, 6.53], [5.226, 8.135, 10.344], [4.013, 0.08, 5.949], [1.643, 1.588, 11.889], [3.574, 5.142, 10.433], [0.881, 4.678, 11.649], [9.98, 6.447, 5.148], [9.37, 0.671, 14.728], [4.756, 4.007, 8.297], [8.736, 1.172, 10.031], [0.583, 4.335, 8.637], [7.271, 9.571, 9.854], [4.131, 8.881, 11.285], [0.914, 9.46, 8.887], [7.845, 2.907, 6.41], [1.234, 3.155, 11.874], [2.084, 10.44, 9.456], [8.814, 4.104, 5.889], [8.344, 1.584, 5.575], [6.611, 7.559, 8.207], [1.002, 4.284, 5.494], [5.262, 9.753, 6.566], [1.362, 9.98, 6.373], [8.335, 0.04, 6.097], [10.143, 5.045, 5.988], [9.436, 0.962, 13.189], [5.351, 8.254, 5.942], [5.788, 4.104, 12.339], [0.511, 0.771, 12.73], [2.798, 0.661, 8.201], [9.896, 4.966, 12.302], [7.602, 0.357, 10.857], [3.112, 1.386, 12.479], [9.176, 7.733, 5.786], [5.084, 4.227, 6.728], [10.095, 8.07, 7.083], [2.203, 3.553, 6.32], [0.196, 9.522, 7.438], [6.27, 3.27, 6.16], [4.989, 9.603, 8.153], [4.702, 1.449, 11.753], [9.394, 0.018, 7.352], [9.004, 2.496, 12.822], [4.538, 3.88, 9.888], [2.123, 1.965, 6.015], [3.521, 5.916, 11.886], [8.438, 10.484, 12.242], [5.899, 4.222, 10.715], [6.756, 10.362, 6.437], [8.835, 9.25, 5.168], [3.579, 7.553, 12.092], [4.728, 10.167, 12.05], [10.26, 2.956, 8.81], [2.582, 0.539, 6.602], [6.294, 7.138, 6.659], [2.934, 9.41, 10.346], [7.734, 7.048, 5.978], [4.695, 5.248, 12.807], [8.498, 3.733, 10.502], [8.658, 3.883, 12.12], [7.311, 4.474, 12.819], [1.965, 5.641, 12.372], [1.463, 1.085, 10.368], [10.331, 5.324, 7.59], [4.114, 2.397, 10.423], [0.759, 5.077, 10.065], [8.789, 2.607, 9.345], [5.292, 2.639, 12.826], [3.7, 4.014, 5.911], [6.028, 8.792, 9.125], [1.785, 2.312, 21.166], [1.71, 7.296, 23.325], [5.208, 0.612, 24.852], [10.46, 0.926, 23.026], [5.207, 3.42, 24.79], [9.897, 4.6, 18.898], [8.711, 2.045, 23.32], [5.188, 0.995, 19.134], [6.963, 2.269, 19.185], [1.708, 0.613, 24.847], [3.412, 3.613, 20.691], [6.859, 7.495, 19.241], [5.212, 8.673, 24.798], [5.211, 7.297, 23.329], [5.224, 10.108, 20.963], [8.849, 0.774, 17.396], [3.461, 9.961, 24.424], [2.058, 7.579, 21.041], [10.462, 9.963, 24.422], [10.432, 1.949, 19.389], [3.46, 0.927, 23.032], [8.71, 5.86, 24.85], [5.205, 5.859, 24.852], [6.964, 8.705, 22.847], [1.728, 0.962, 19.262], [10.46, 6.179, 23.03], [8.556, 1.003, 19.348], [8.811, 10.023, 20.755], [1.708, 5.859, 24.845], [3.46, 6.18, 23.03], [1.706, 3.42, 24.785], [6.959, 6.18, 23.037], [5.299, 1.036, 17.243], [3.453, 3.449, 22.835], [10.457, 4.709, 24.414], [6.898, 10.22, 19.117], [10.46, 8.7, 22.844], [6.883, 4.951, 19.115], [10.332, 3.606, 20.609], [3.456, 4.71, 24.416], [5.209, 2.045, 23.323], [8.623, 2.258, 21.178], [9.077, 7.002, 17.512], [6.961, 9.963, 24.428], [5.152, 2.321, 21.11], [1.709, 2.045, 23.316], [6.949, 8.93, 20.677], [1.713, 8.671, 24.793], [8.709, 3.421, 24.788], [10.455, 3.451, 22.831], [0.249, 8.007, 17.667], [5.357, 6.116, 19.748], [10.479, 8.859, 20.754], [3.43, 10.146, 19.036], [6.958, 3.454, 22.837], [6.96, 0.93, 23.038], [8.712, 8.672, 24.802], [1.875, 6.925, 17.856], [1.352, 1.13, 17.192], [6.958, 4.71, 24.421], [6.967, 3.586, 20.741], [3.454, 9.181, 20.831], [0.026, 7.15, 19.664], [8.715, 0.614, 24.849], [8.677, 6.147, 19.413], [1.577, 4.747, 20.609], [5.269, 4.797, 21.171], [8.624, 7.548, 21.19], [0.277, 9.66, 18.861], [3.469, 8.703, 22.842], [3.352, 2.319, 19.116], [8.711, 7.299, 23.33], [0.394, 8.18, 13.482], [3.597, 5.367, 19.241], [7.178, 3.102, 16.411], [0.335, 9.143, 16.02], [5.054, 7.591, 21.116], [1.646, 10.152, 20.966], [1.87, 6.297, 19.637], [9.03, 7.084, 9.896], [8.644, 4.801, 21.054], [3.404, 10.363, 15.692], [1.549, 4.051, 16.982], [10.335, 0.39, 16.447], [6.282, 1.228, 11.048], [7.082, 9.077, 16.545]]}, "structure_after_r2SCAN": {"cell_angstrom": [10.5, 10.5, 30.0], "elements": "O O O O O Si O Si O O O O Si O Si O Si O Si O O O O Si O Si Si Si O Si O O O Si O Si Si O Si Si O O Si O O Si O Si O O O O O O O Si Si O O O O Si O O O O O O Si O O Si O Hf O O O O Hf Hf O O Hf O O Hf O O Hf O Hf O O O O O Hf O Hf O O O O O O O Hf O O O Hf Hf Hf O O Hf O Hf Hf O O O Hf Hf Hf O O O O O O Hf Hf Hf O O Hf O O O O O O Hf Cs O Cs O O O Ga Cs O Cs Cs Ga O Cs", "tags": "00010111010101100110000000010110111000000010110111001100010111111011110112222121121122112121222212112222122121122112121222111122211211121111121211111111111111", "positions_angstrom": [[1.98, 3.914, 7.908], [7.871, 2.614, 8.025], [5.545, 5.747, 6.53], [5.216, 8.106, 10.333], [4.013, 0.08, 5.949], [1.58, 1.532, 11.911], [3.544, 5.116, 10.423], [0.843, 4.632, 11.67], [9.98, 6.447, 5.148], [9.176, 0.425, 14.675], [4.756, 4.007, 8.297], [8.721, 1.141, 9.98], [0.583, 4.335, 8.637], [7.263, 9.56, 9.802], [4.113, 8.85, 11.283], [0.914, 9.46, 8.887], [7.845, 2.907, 6.41], [1.193, 3.107, 11.856], [2.085, 10.434, 9.467], [8.814, 4.104, 5.889], [8.344, 1.584, 5.575], [6.611, 7.559, 8.207], [1.002, 4.284, 5.494], [5.262, 9.753, 6.566], [1.362, 9.98, 6.373], [8.335, 0.04, 6.097], [10.143, 5.045, 5.988], [9.345, 0.853, 13.198], [5.351, 8.254, 5.942], [5.758, 4.077, 12.343], [0.436, 0.731, 12.733], [2.798, 0.661, 8.201], [9.859, 4.894, 12.322], [7.579, 0.342, 10.821], [3.078, 1.344, 12.414], [9.176, 7.733, 5.786], [5.084, 4.227, 6.728], [10.095, 8.07, 7.083], [2.203, 3.553, 6.32], [0.196, 9.522, 7.438], [6.27, 3.27, 6.16], [4.989, 9.603, 8.153], [4.666, 1.418, 11.731], [9.394, 0.018, 7.352], [8.925, 2.402, 12.819], [4.517, 3.861, 9.893], [2.123, 1.965, 6.015], [3.479, 5.884, 11.889], [8.404, 10.399, 12.158], [5.872, 4.211, 10.714], [6.756, 10.362, 6.437], [8.835, 9.25, 5.168], [3.558, 7.516, 12.057], [4.722, 10.15, 11.995], [10.26, 2.956, 8.81], [2.582, 0.539, 6.602], [6.294, 7.138, 6.659], [2.952, 9.383, 10.296], [7.734, 7.048, 5.978], [4.657, 5.216, 12.799], [8.476, 3.696, 10.515], [8.619, 3.809, 12.152], [7.278, 4.448, 12.808], [1.934, 5.592, 12.378], [1.418, 1.05, 10.369], [10.331, 5.324, 7.59], [4.102, 2.366, 10.372], [0.729, 5.058, 10.074], [8.789, 2.596, 9.357], [5.257, 2.605, 12.784], [3.7, 4.014, 5.911], [6.013, 8.779, 9.131], [0.676, 1.491, 21.104], [0.586, 6.451, 23.264], [4.083, -0.232, 24.792], [9.335, 0.082, 22.965], [4.082, 2.575, 24.73], [8.772, 3.766, 18.828], [7.586, 1.201, 23.259], [4.108, 0.17, 19.153], [5.871, 1.43, 19.133], [0.583, -0.231, 24.787], [2.303, 2.818, 20.651], [5.73, 6.672, 19.167], [4.087, 7.828, 24.738], [4.087, 6.452, 23.268], [4.125, 9.274, 20.881], [7.736, 0.084, 17.259], [2.336, 9.117, 24.363], [0.949, 6.739, 20.937], [9.337, 9.119, 24.361], [9.34, 1.128, 19.325], [2.335, 0.083, 22.972], [7.586, 5.016, 24.789], [4.081, 5.015, 24.791], [5.84, 7.86, 22.786], [0.662, 0.184, 19.325], [9.335, 5.335, 22.969], [7.477, 0.167, 19.302], [7.69, 9.208, 20.743], [0.584, 5.015, 24.785], [2.335, 5.336, 22.969], [0.582, 2.576, 24.724], [5.835, 5.336, 22.976], [4.17, 0.186, 17.237], [2.329, 2.605, 22.774], [9.333, 3.864, 24.354], [5.836, 9.387, 19.053], [9.335, 7.856, 22.783], [5.757, 4.115, 19.055], [9.212, 2.784, 20.548], [2.332, 3.865, 24.355], [4.084, 1.201, 23.262], [7.512, 1.426, 21.09], [7.913, 6.148, 17.424], [5.837, 9.118, 24.367], [4.049, 1.482, 21.04], [0.584, 1.2, 23.256], [5.849, 8.094, 20.626], [0.589, 7.826, 24.733], [7.584, 2.577, 24.728], [9.33, 2.606, 22.771], [-0.955, 7.179, 17.61], [4.236, 5.3, 19.689], [9.337, 8.03, 20.702], [2.317, 9.332, 19.016], [5.834, 2.61, 22.776], [5.836, 0.086, 22.978], [7.587, 7.828, 24.741], [0.723, 6.159, 17.714], [0.402, 0.286, 17.241], [5.834, 3.866, 24.36], [5.846, 2.752, 20.69], [2.344, 8.331, 20.8], [-1.095, 6.324, 19.57], [7.59, -0.231, 24.789], [7.538, 5.302, 19.363], [0.469, 3.921, 20.473], [4.124, 3.964, 21.091], [7.505, 6.715, 21.103], [-0.976, 8.853, 18.788], [2.344, 7.859, 22.782], [2.272, 1.525, 19.095], [7.587, 6.455, 23.269], [-0.214, 7.947, 13.613], [2.481, 4.605, 19.121], [6.0, 2.353, 16.497], [-0.95, 8.413, 15.994], [3.938, 6.761, 21.056], [0.517, 9.304, 20.91], [0.752, 5.493, 19.519], [9.004, 7.095, 10.047], [7.525, 3.979, 20.99], [2.35, 9.101, 16.184], [0.508, 3.176, 16.967], [9.343, -0.308, 16.565], [6.256, 1.208, 10.993], [6.031, 8.284, 16.522]]}, "run_times": ["melt and quench of 2 cells with the learned potential PET-MAD, 64 runs (158 atoms): 3,193 to 6,081 s each on 4 vCPUs (AMD EPYC).", "r²SCAN relaxation, 125 runs (158 atoms): 126 to 1,366 s each on 16 vCPUs (AMD EPYC, Intel Xeon).", "HSE06 single point, 4 runs (158 atoms): 643 to 978 s each on 16 vCPUs (AMD EPYC, Intel Xeon)."]}